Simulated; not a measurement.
{"formula": "K2EuSiSe5", "space_group": "P2_1/c", "property": "band gap and magnetic moments under pressure", "method": {"name": "r²SCAN+rVV10, from cells of slightly less and more volume with the shape and atoms relaxed, at 0 K", "program": "dft", "known_error": "In our tests of r²SCAN on nine mostly stiff crystals without moments, the gap's dE/d ln V was on average 1.0 eV from the measured one and its dE/dP 7 meV per GPa, though a soft crystal's error per GPa can be many times that, and those tests say nothing of a magnet's slopes."}, "notes": ["The remaining notes are on the crystal's structure and ground state.", "r²SCAN can make the volume of a compound of divalent Eu 5% too small.", "r²SCAN puts europium's filled 4f states too high, so the real gap may be much wider than r²SCAN's.", "r²SCAN+rVV10 can choose the wrong magnetic order, or give one to a crystal that really has none."], "caution": "Some of these results are doubtful; see the notes after them.", "structure": {"cell": {"a": 11.621, "b": 9.776, "c": 8.822, "beta": 91.28}, "sites": [["K", "4e", 0.0535, 0.1985, 0.0364], ["K", "4e", 0.196, 0.5555, 0.8681], ["Eu", "4e", 0.4855, 0.2308, 0.1004], ["Si", "4e", 0.2525, 0.02, 0.792], ["Se", "4e", 0.0739, 0.5141, 0.1941], ["Se", "4e", 0.2466, 0.6293, 0.496], ["Se", "4e", 0.2868, 0.2406, 0.8531], ["Se", "4e", 0.3997, 0.5393, 0.1376], ["Se", "4e", 0.4151, 0.5629, 0.6652]], "relaxed_in": "r²SCAN+rVV10", "starting_structure": "a measured one from the Crystallography Open Database"}, "values": {"gap_slope_with_pressure_meV_per_GPa": 26.0, "gap_slope_with_log_volume_eV": -0.75, "least_direct_gap_slope_with_log_volume_eV": -0.74, "log_moment_slope_with_log_volume": 0.01, "hydrostatic_bulk_modulus_GPa": 28.9}, "ground_state": {"method": "r²SCAN+rVV10", "program": "dft", "energy_above_hull_meV_per_atom": 21, "band_gap_eV": 0.43, "magnetic_order": "ferromagnetic", "kind_of_order_is_decided_in_this_method": false}, "notes_on_the_results": {"notes": ["With 2% less and more volume (steps of 0.02 in ln V), and the shape and atoms relaxed, in the same magnetic order, the pressure changes by +0.61 and −0.54 GPa, which is a bulk modulus of 28.9 GPa. Each 1% of volume changes a by 0.27%, b by 0.38% and c by 0.34%, and the angles too.", "The r²SCAN+rVV10 gap changes by +16 meV when squeezed and by −14 meV when stretched, so dE/d ln V is −0.75 eV and dE/dP is 26.0 meV per GPa.", "The gap stays direct, so the least direct gap has nearly the same slope.", "The integral of the spin density's size, which is 0.79 μB per atom, changes by −0.01% when squeezed and by +0.02% when stretched, so d ln m/d ln V is 0.01. The net moment doesn't change.", "A slope of under 1 eV in the volume is within the method's error, so even its sign is unsure.", "The remaining notes are on the crystal's structure and ground state.", "The magnetic order is undecided, since the lowest states are too close to rank with confidence."]}, "run_times": {"this_property": ["r²SCAN+rVV10 relaxation in a fixed cell, 7 runs (36 atoms, 54 k-points, spin-polarised): from 2.1 min (5 steps) to 10 min (7 steps) on 16 vCPUs, summing to 33 min.", "r²SCAN+rVV10 single point with band energies, 3 runs (36 atoms, 54 k-points, bands at 44 k-points, spin-polarised): 77 s to 1.7 min each on 16 vCPUs, summing to 4.5 min.", "Together these used 10 vCPU-hours."]}}